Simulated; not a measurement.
{"step": "Al(CH3CH(CH2)CH3)(N(CH3)2)* → Al(CH3CH(CH2)CH3)* + N(CH3)2*", "abbreviations": {"CH3CH(CH2)CH3": "isobutyl, C4H9"}, "face": "γ-TiAl(110)", "about": "Part of a network of reactions for the thermal atomic layer deposition of TiAl on itself. The slab was cut from the crystal at rev-vdW-DF2's lattice (a = 2.808, c = 4.064 Å), and is 8.4 Å thick, with its lowest 57% of atoms held and Al outermost. Its indices are those of the usual four-atom cell, whose a is √2 times that one. In rev-vdW-DF2 it had the lowest surface energy, by only 1 to 3%, of 8 endings of 5 low-index faces that aren't polar, each in its smallest cell, at chemical potentials midway between those of the film's equilibria with its two neighbouring solids. In rev-vdW-DF2's tests of this slab with Cl, CO and an adatom, a finer k-mesh than the energies' moved an energy of adsorption by up to 0.02 eV (1.3%), a wider cell (where the site was the same) by 0.02 eV (1.4%), and more held layers by 0.09 eV (6.0%), where the percentages are of those energies' mean size. The film is taken to be this form of the crystal, though it may grow in another, or be amorphous. The clean slab has no moment in rev-vdW-DF2, but r²SCAN+rVV10 has a magnetic state that is 5 meV an atom lower, which isn't used.", "method": "Plane-wave PAW DFT in our DFT code. rev-vdW-DF2 made the structures and vibrations, from starts that learned potentials proposed, and r²SCAN+rVV10, optB88-vdW and RPBE are single points on those structures. optB88-vdW is close kin to rev-vdW-DF2, so their agreement shows little, and RPBE has no dispersion, so it binds large fragments too weakly. A star marks what is adsorbed. Each fragment is alone in its cell on a clean face, where a film that grows is crowded and rough. Energies are electronic, with no zero-point energy unless they say so. The slab is Al48Ti36, with its lowest 48 atoms held, in a cell of 1.37 nm² by 27.5 Å, with a dipole correction. Its k-mesh is 2×2 shifted for structures and 3×3 for energies, which are extrapolated from a Gaussian smearing of 0.2 eV. Each energy had a search for lower electronic states. rev-vdW-DF2's also tested for a magnet, and the other methods have spin only where it found one. Wavenumbers are with the slab held still, so by the reduced mass the stretch of a bond to one of its atoms is too low, by up to about half where that atom is much the lighter. Reactants and products are each at their lowest found, and apart, from runs that aren't among those timed here. Atoms count as bonded within 1.22 times the sum of their covalent radii plus 0.1 Å, and hollows of different stacking aren't told apart.", "search": "The learned potential PET-MAD began 18 scans and 40 guesses with the bonds half made, and refined the lowest, which it also tried at 24 other places. Another learned potential climbed from 32 copies of the lowest tops. DFT tried 4 of the lowest paths, and a lower one may exist. Moves between sites and conformers are taken to be faster than the step. One calculator jumped between all these structures, which is the likely cause of any warning on its trajectory's energy.", "known_errors": ["Against 15 barriers of small molecules on Ru, Rh, Ir and NiAl, derived from measurements (three are those of functionals that match molecular beams, one of them RPBE), the mean absolute error was 0.41 eV (46% of the mean size) in rev-vdW-DF2, 0.50 (55%) in r²SCAN+rVV10, 0.35 (39%) in optB88-vdW and 0.16 (18%) in RPBE. On average rev-vdW-DF2 put the 7 from the gas 0.56 eV (77%) too low, the 5 splittings on the surface 0.29 eV (31%) too low and the 3 recombinations 0.28 eV (22%) too high. In rev-vdW-DF2, 29 differences between them of over 0.2 eV (0.87 on average) were 58% off, and 86% had the right sign. So rev-vdW-DF2 missed our pass mark (0.2 eV and 25%, with differences under 50% off and 85% right in sign). RPBE met it. Trends between faces are barely tested. No measured case had a halogen, a precursor or a large ligand, or was on Mo or a silicide.", "In all 26 whole reactions that were checked against tabulated enthalpies (of metal halides, carbonyls and RuO₄), all four methods put the way from the gaseous precursor to the film too far uphill, by a mean 1.6 to 1.9 eV a molecule (47% to 57% of the mean size). Their spread doesn't show this error, and how it's shared among the steps is unknown.", "A random 162 steps were searched again on PET-MAD alone, about three times as hard and from another seed. In rev-vdW-DF2 its top was over 0.1 eV lower (about 14% of a typical barrier) in 24, and that much higher in 11. Only 10 of the lower ones were converged saddles that lead to the products, and those were at most 0.5 eV lower.", "As a test of the program alone, VASP made r²SCAN+rVV10 single points on the same structures for 1099 steps of smaller fragments without spin. Its barriers differed from our DFT code's by a mean 0.004 eV (0.6% of their mean size), and by at most 0.03."], "outcome": "The top is a saddle that was converged on DFT's forces, with a negative curvature along its mode. DFT relaxations from its two sides gave the structures before and after it. Those could stop at 0.05 eV/Å, so either may be a shelf and no true minimum.", "top_above_the_reactants_eV": {"rev-vdW-DF2": 0.75, "r²SCAN+rVV10": 0.83, "optB88-vdW": 0.75, "RPBE": 0.62, "range": "0.21 eV, 28% of their mean size (0.08 eV without RPBE)"}, "reaction_energy_eV": {"rev-vdW-DF2": 0.21, "r²SCAN+rVV10": 0.24, "optB88-vdW": 0.24, "RPBE": 0.16, "range": "0.08 eV, 38% of their mean size (0.03 eV without RPBE)", "signs": "agree"}, "rates": {"about": "By transition-state theory, at kT/h over the highest in free energy of the top and the two sides, with no tunnelling, diffusion or count of equivalent paths. Where two fragments meet, a constant is per site, and is to be multiplied by both coverages. The adsorbate's atoms vibrate harmonically on a rigid slab, with imaginary modes and those under 50 cm⁻¹ raised to that, which understates the entropy of what is loosely bound.", "°C": [200, 300, 400], "forward": {"rev-vdW-DF2_zero_point_change_to_the_top_eV": -0.03, "rev-vdW-DF2_prefactor_over_the_top_at_300_°C_per_s": "1.4e+13", "log10_rate_constant_per_s": {"rev-vdW-DF2": [5.4, 6.8, 7.8], "r²SCAN+rVV10": [4.6, 6.1, 7.2], "optB88-vdW": [5.4, 6.8, 7.8], "RPBE": [6.8, 8.0, 8.8], "range": [2.2, 1.9, 1.6], "range_without_RPBE": [0.8, 0.7, 0.6]}}, "backward": {"rev-vdW-DF2_zero_point_change_to_the_top_eV": -0.04, "rev-vdW-DF2_prefactor_over_the_top_at_300_°C_per_s": "8.7e+12", "log10_rate_constant_per_s": {"rev-vdW-DF2": [7.5, 8.5, 9.2], "r²SCAN+rVV10": [7.0, 8.1, 8.8], "optB88-vdW": [7.8, 8.7, 9.4], "RPBE": [8.4, 9.3, 9.8], "range": [1.4, 1.2, 1.0], "range_without_RPBE": [0.8, 0.6, 0.6]}}}, "in_rev-vdW-DF2": {"apart": {"Al(CH3CH(CH2)CH3)(N(CH3)2)*": "Al to 4 Al and 1 Ti; N to 1 Al", "Al(CH3CH(CH2)CH3)*": "Al to 4 Al and 1 Ti", "N(CH3)2*": "N to 2 Al"}, "along_the_path": {"before": {"eV_against_the_top_on_the_structures_mesh": -0.74, "parting_Al1–N19_Å": 2.01, "bonded": "Al to 4 Al and 1 Ti; N to 1 Al"}, "top": {"eV_against_the_top_on_the_structures_mesh": 0.0, "parting_Al1–N19_Å": 3.36, "bonded": "Al to 4 Al and 1 Ti; N to 1 Al"}, "after": {"eV_against_the_top_on_the_structures_mesh": -0.5, "parting_Al1–N19_Å": 3.95, "bonded": "Al to 4 Al and 2 Ti; N to 2 Al"}}, "at_the_top": {"bonds_to_the_slab_Å": {"Al1–Ti(s)": [2.58], "Al1–Al(s)": [2.71, 2.72, 2.98, 3.02], "N19–Al(s)": [1.87]}, "own_bonds_Å": {"Al1–C2": 1.99, "C2–C5": 1.54, "C5–C7": 1.53, "C5–C11": 1.53, "C15–N19": 1.46, "N19–C20": 1.45}, "bader_charge_e": -0.89, "bader_charges_e": {"Al1": 0.59, "C2": -0.67, "C5": 0.09, "C7": 0.03, "C11": 0.02, "C15": 0.33, "N19": -1.37, "C20": 0.34}, "work_function_eV": {"clean": 4.29, "with_it": 4.05}, "d_band_centre_of_the_bonded_atoms_when_clean_eV": 1.13, "largest_move_of_a_slab_atom_Å": 0.25, "wavenumbers_cm-1": "80i 30 37 63 75 75 108 114 133 152 183 218 229 232 236 258 269 284 350 371 417 487 615 641 802 893 925 936 937 990 1037 1041 1064 1107 1138 1138 1148 1180 1221 1297 1303 1344 1362 1380 1385 1403 1408 1418 1422 1432 1436 1445 1448 1456 2843 2844 2853 2879 2888 2894 2898 2926 2946 2960 2974 2976 2989 2997 3002", "structure_Å": "Al1 0.00 0.00 1.23; C2 -0.17 0.42 3.16; H3 0.48 -0.24 3.77; H4 0.26 1.44 3.25; C5 -1.60 0.41 3.73; H6 -2.25 1.00 3.04; C7 -1.66 1.09 5.10; H8 -1.03 0.54 5.83; H9 -2.69 1.11 5.49; H10 -1.29 2.12 5.05; C11 -2.17 -1.01 3.80; H12 -3.21 -1.01 4.16; H13 -2.16 -1.51 2.82; H14 -1.57 -1.63 4.49; C15 1.07 -3.06 2.72; H16 0.82 -2.48 3.63; H17 1.33 -4.09 3.07; H18 0.18 -3.14 2.09; N19 2.17 -2.45 1.99; C20 3.34 -2.30 2.84; H21 4.17 -1.83 2.29; H22 3.70 -3.28 3.22; H23 3.11 -1.67 3.72; Ti(s) 0.07 -0.43 -1.32; Al(s) 2.20 1.00 -0.02; Al(s) -2.19 0.98 -0.03; Al(s) 2.13 -1.82 0.23; Al(s) -2.07 -1.80 -0.02"}}, "run_times": ["a search for a fragment's poses with the learned potential PET-MAD (107 atoms): 772 s on 16 vCPUs (AMD EPYC).", "a search for a step's saddles with the learned potential PET-MAD (107 atoms): 3,051 s on 16 vCPUs (Intel Xeon).", "rev-vdW-DF2 search for a saddle and its ends in our DFT code, with the learned potential PET-MAD choosing the steps, 2 runs (107 atoms): 521 to 2,024 s each on 16 vCPUs (AMD EPYC, Intel Xeon).", "rev-vdW-DF2 relaxation of a slab in our DFT code (84 atoms): 24 s on 16 vCPUs (AMD EPYC).", "rev-vdW-DF2 single point on a slab in our DFT code, with a search for lower electronic states, 3 runs (84 to 107 atoms): 22 to 315 s each on 16 vCPUs (AMD EPYC).", "r²SCAN+rVV10 single point on a slab in our DFT code, with a search for lower electronic states, 2 runs (84 to 107 atoms): 122 to 230 s each on 16 vCPUs (AMD EPYC, Intel Xeon).", "optB88-vdW single point on a slab in our DFT code, with a search for lower electronic states, 2 runs (84 to 107 atoms): 37 to 51 s each on 16 vCPUs (AMD EPYC).", "RPBE single point on a slab in our DFT code, with a search for lower electronic states, 2 runs (84 to 107 atoms): 27 to 60 s each on 16 vCPUs (AMD EPYC, Intel Xeon).", "searches for saddles and their ends with a learned potential, and not DFT (107 atoms): 46 s on one shared H100.", "rev-vdW-DF2 force constants of an adsorbate by finite differences in our DFT code, 4 runs (107 atoms): 422 to 581 s each on 16 vCPUs (AMD EPYC)."]}